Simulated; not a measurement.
{"formula": "TaWTeSe3", "space_group": "Pm", "property": "effective masses", "method": {"name": "r²SCAN+rVV10 without spin–orbit coupling or phonons, as the bare bands' conductivity masses, averaged over each edge's carriers at 300 K", "program": "The DFT code and BoltzTraP2 26.3.1", "known_error": "We have no test on magnets, whose masses depend strongly on the functional."}, "notes": ["The layers lie in the ab plane.", "A carrier's mass is the harmonic mean over directions.", "The distance to the next band is the least at one k-point, among the states within 0.1 eV of the edge.", "The moments are held in their order, which a real crystal may have lost at 300 K. Another order, even of nearly the same energy, can halve or double a heavy mass.", "The remaining notes are on the crystal's structure and ground state.", "The ground state's two gaps alone don't show whether spin–orbit coupling has inverted the bands.", "With spin–orbit coupling a gap in r²SCAN+rVV10 is usually too narrow, unless the bands are inverted, so it needn't be nearer the real one than the gap without.", "r²SCAN+rVV10 can choose the wrong magnetic order, or give one to a crystal that really has none."], "caution": "Some of these results are doubtful; see the notes after them.", "structure": {"cell": {"a": 5.967, "b": 3.442, "c": 6.929, "beta": 106.43}, "sites": [["Ta", "1a", 0, 0, 0], ["W", "1b", 0.471, 0.5, 0.001], ["Te", "1a", 0.7391, 0, 0.2766], ["Se", "1a", 0.5726, 0, 0.7658], ["Se", "1b", 0.0696, 0.5, 0.7468], ["Se", "1b", 0.2362, 0.5, 0.2541]], "relaxed_in": "r²SCAN+rVV10", "starting_structure": "a calculated one, made by putting other elements into a structure from the Materials Project or the Crystallography Open Database and relaxing it with the learned potential PET-OMat"}, "values": {"electron_mass_mₑ": 0.84, "electron_masses_by_direction_mₑ": {"at 7° from the normal to the bc plane": 0.53, "at 7° from c": 0.87, "along b": 1.9}, "electron_mass_within_layers_mₑ": 0.83, "electron_density_of_states_mass_mₑ": 2.8, "effective_density_of_conduction_states_at_300_K_per_cm3": 1.2e+20, "distance_to_the_next_conduction_band_of_its_spin_eV": 1.52, "hole_mass_mₑ": 1.2, "hole_masses_by_direction_mₑ": {"along a": 0.53, "along b": 2.0, "normal to the ab plane": 5.7}, "hole_mass_within_layers_mₑ": 0.83, "hole_density_of_states_mass_mₑ": 5.5, "effective_density_of_valence_states_at_300_K_per_cm3": 3.2e+20, "distance_to_the_next_valence_band_of_its_spin_eV": 0.16}, "ground_state": {"method": "r²SCAN+rVV10", "program": "dft", "energy_above_hull_meV_per_atom": 21, "magnetic_order": "antiferromagnetic"}, "notes_on_the_results": {"notes": ["Spin–orbit coupling, which is left out, takes much of r²SCAN+rVV10's gap, so the real masses may be far from these, and even several times lighter.", "The gap of these bands, 0.17 eV, is well under HSE06's, 0.47, but HSE06 can overstate the gaps of such compounds, so either may be the nearer.", "The real crystal may be a metal, without these band edges.", "The magnetic cell is twice as large as the crystal's primitive cell. That folds the bands, so the next band can be the same one, brought from another wavevector.", "The remaining notes are on the crystal's structure and ground state.", "In r²SCAN+rVV10, a gap as narrow as this crystal's is often half the real one, or less."]}, "run_times": {"this_property": ["r²SCAN+rVV10 single point with band energies, 7 runs (12 atoms, 7×7×7 k-mesh, spin-polarised): from 42 s (bands at 1 k-point) to 2.2 min (bands at 320 k-points) on 16 vCPUs (AMD EPYC), summing to 10 min.", "BoltzTraP2, band interpolation and Boltzmann transport (12 atoms, 8 bands, 683 irreducible k-points): 31 s on 4 vCPUs (AMD EPYC).", "Together these used 2.8 vCPU-hours."]}}